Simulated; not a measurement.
{"formula": "Fe2AlSi", "space_group": "Fm-3m", "property": "orbital make-up of the electronic states", "method": {"name": "r²SCAN, with Löwdin's projections of the states", "program": "our DFT code", "known_error": "In our tests on 61 crystals, our DFT code and VASP agreed within 0.05 eV on a centre and 1 point on a share nine times in ten, but another choice of orbitals often changes a share by 10 to 60% of itself, and typically moves a centre by 0.1 eV, or by 0.3 for an early metal's d and 0.7 for a metal's p."}, "notes": ["Our DFT code projects the states on free atoms' orbitals, made orthogonal by Löwdin's method, and our own script averages over energy, so counts and shares are approximate.", "A shell's centre is the mean energy of the middle 80% of its filled states, over all its element's atoms, and its marks are the means around their 10% and 90% points. Its count includes its share of the bonds, so a formally empty shell has one too.", "Energies are from the Fermi level, and states are counted down to −12 eV, or −17 for Al 3p and Si 3p. A shell may have gaps between its marks, so its centre is a mean and needn't be a level. Weight in a distant band can pull a mark far out, and the centre too.", "Densities of states are of both spins, and are converged to about 5%, except beside narrow peaks and in dips. Those at the Fermi level are averaged over about 0.1 eV, so beside a steep edge they take in its tail.", "The rest of the states lies in shells that aren't named, such as most elements' outer s, or in no orbital, as between the atoms. Most metals' empty p shells aren't projected on, so their neighbours' counts and shares take in part of that weight.", "The remaining notes are on the crystal's structure and ground state.", "r²SCAN puts the magnetic metals Cr, Fe and Co too low in energy beside many of their compounds, so one that has been made can seem unstable, most of all where that element is among its competing phases."], "caution": "The crystal's structure or ground state is in some doubt; see the notes after the results.", "structure": {"cell": {"a": 5.55}, "sites": [["Fe", "8c", 0.25, 0.25, 0.25], ["Al", "4a", 0, 0, 0], ["Si", "4b", 0.5, 0.5, 0.5]], "relaxed_in": "r²SCAN", "starting_structure": "a calculated one from the Alexandria database"}, "values": {"filled_shells": {"Fe 3d": {"electrons_per_atom": 7.2, "centre_eV": -1.55, "lower_mark_eV": -4.3, "upper_mark_eV": -0.4}, "Al 3p": {"electrons_per_atom": 2.2, "centre_eV": -4.75, "lower_mark_eV": -10.2, "upper_mark_eV": -1.1}, "Si 3p": {"electrons_per_atom": 2.8, "centre_eV": -4.84, "lower_mark_eV": -7.7, "upper_mark_eV": -2.2}}, "states_at_the_fermi_level_per_eV_per_atom": 0.63, "mean_states_per_eV_per_atom_in_ranges_from_the_fermi_level": {"−1.5 to 0 eV": 1.59, "−0.3 to 0 eV": 0.92, "0 to 0.3 eV": 0.46, "0 to 1.5 eV": 0.31}, "shares_at_the_fermi_level_percent": {"Fe 3d": 87, "Al 3p": 4, "Si 3p": 3, "the rest": 6}, "states_at_the_fermi_level_per_eV_per_atom_of_its_element": {"Fe 3d": 1.1, "Al 3p": 0.1, "Si 3p": 0.082}}, "ground_state": {"method": "r²SCAN", "program": "our DFT code", "energy_above_hull_meV_per_atom": 33, "magnetic_order": "ferromagnetic", "kind_of_order_is_decided_in_this_method": false}, "notes_on_the_results": {"notes": ["Within 1.5 eV of the Fermi level the density of states, per eV and atom and averaged over about 0.1 eV, is highest (2.21) at −0.85 eV. It stays above half of that from −1.58 to −0.23 eV, which reaches beyond those 1.5 eV. Within 1.5 eV of the Fermi level it is lowest (0.083) at +0.95 eV.", "The remaining notes are on the crystal's structure and ground state.", "The magnetic order is undecided, since the lowest states are too close to rank with confidence. DFT often gives a metal weak moments that the real one lacks, so this one's may not be real."]}, "run_times": {"this_property": ["Our DFT code, r²SCAN single point with density of states (4 atoms, 11×11×11 k-mesh, 20×20×20 k-mesh for the density of states, spin-polarised): 26 s on 4 vCPUs (AMD EPYC)."]}}